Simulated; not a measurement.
{"formula": "Ga7BN8", "space_group": "Cm", "property": "large polarons", "method": {"name": "r²SCAN, by Fröhlich's model and Feynman's solution of it, from the band masses, the Born charges and the vibrations at Γ", "program": "dft", "known_error": "In our tests on six simple semiconductors and halides, the electrons' coupling lay within 20% of the value that follows from measurements in five (listed by Devreese, arXiv:cond-mat/0004497) and was half of it in CuCl (whose measured phonon we took from memory), and holes, edges of d or f bands and compounds of Pb, Bi or Po weren't tested."}, "notes": ["Masses are in electron masses, at the polar phonons' energy from each band edge, and α is the Fröhlich coupling. The model leaves out short-range forces, which can trap a carrier whatever its α.", "The remaining notes are on the crystal's structure and ground state.", "The gap in r²SCAN is typically 20 to 30% too narrow, by our tests."], "values": {"electron_frohlich_coupling": 0.524, "electron_polaron_binding_meV": 48, "electron_polaron_mass_m_e": 0.25, "hole_frohlich_coupling": 1.33, "hole_polaron_binding_meV": 124, "hole_polaron_mass_m_e": 2.2, "mean_longitudinal_polar_phonon_meV": 91}, "structure": {"cell": {"a": 10.127, "b": 6.215, "c": 7.377, "beta": 133.1}, "sites": [["Ga", "2a", 0, 0, 0], ["Ga", "2a", 0.0972, 0, 0.6761], ["Ga", "2a", 0.5184, 0, 0.0025], ["Ga", "4b", 0.2661, 0.2506, 0.5136], ["Ga", "4b", 0.3446, 0.2446, 0.1737], ["B", "2a", 0.5934, 0, 0.6744], ["N", "2a", 0.3287, 0, 0.0038], ["N", "2a", 0.4301, 0, 0.6711], ["N", "2a", 0.792, 0, 0.9683], ["N", "2a", 0.9101, 0, 0.6752], ["N", "4b", 0.0777, 0.2775, 0.5267], ["N", "4b", 0.1548, 0.2452, 0.1754]], "relaxed_in": "r²SCAN", "starting_structure": "an ordered model of a disordered alloy, made by putting other elements into a structure from the Materials Project or the Crystallography Open Database and relaxing it with the learned potential PET-OMat"}, "ground_state": {"method": "r²SCAN", "program": "dft", "energy_above_hull_meV_per_atom": 136, "magnetic_order": "none"}, "notes_on_the_results": {"notes": ["ε∞ is 5.44 and ε₀ is 10.5, and 1/ε∞ − 1/ε₀, as a mean over directions, is 0.0886. The longitudinal polar modes that screen most lie between 63 and 103 meV.", "Electrons: the conductivity mass is 0.23, and α uses ⟨√m⟩² = 0.23. Summed over the polar modes, α is 0.52, and with a mean phonon of 91 meV the length √(ħ/2mω) is 13.4 Å. The polaron is bound by 48.2 meV, and its mass is 0.25.", "Holes: the conductivity mass is 1.7, and α uses ⟨√m⟩² = 1.5, over 2 bands. Summed over the polar modes, α is 1.33, and with a mean phonon of 92 meV the length √(ħ/2mω) is 5.3 Å. That is only a few atomic spacings, so the model's values are rough. The polaron is bound by 124 meV, and its mass is 2.2. With the band's anisotropy, the coupling is taken to add to the polaron's mass as α = 1.51 would in a round band. By direction and band, the masses run from about 0.27 to 2.8 or more, so one mass stands for them only roughly."]}, "run_times": {"this_property": ["r²SCAN DFPT Γ-point phonons, permittivity and Born charges with their ground state (16 atoms, 100 k-points, 100-point k-mesh for the density and further k-points of its own for the field's response): 64 s on 16 vCPUs (AMD EPYC).", "r²SCAN single point with band energies (16 atoms, 63 k-points, bands at 105 k-points): 10 s on 16 vCPUs (AMD EPYC).", "Together these used 20 vCPU-minutes."]}}